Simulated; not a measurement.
{"material": "amorphous SiO₂/largely crystalline HfO₂ with an oxide layer of 50% Tb and 50% Zr", "family": "dipole layers between amorphous silica and largely crystalline hafnia", "design": {"dopant": "Zr", "codopant": "Tb", "share": 50}, "added_cations_1e14_per_cm2": {"Tb": 3.63, "Zr": 3.63}, "method": "Learned potentials made this structure. NEP89 quenched the two films, and PET-MAD relaxed them, and then, with every mass set to 25 u, melted the middle of the stack at 5000 K, held it at 3200 K for 4.5 ps, cooled it to 1400 K in 9 ps and then to 100 K, and relaxed it. r²SCAN in our DFT code at 500 eV (PAW, Γ point, dipole correction) then relaxed it for up to 12 steps, towards 0.12 eV/Å. Atoms tagged 0 stayed where the potentials put them, and those tagged 2 moved as one body. The undoped stacks' and crystalline oxides' values were calculated beforehand in our DFT code, with the same PAW files. A threshold shift is the vacuum step of a blank, which is the same stack with a layer of HfO₂, less this stack's. The learned potential is poor for open 4f shells, so it melted Y in place of Tb, and only the DFT relaxation tells the two apart. There Tb is trivalent, with its 4f electrons held in the core, so their levels are left out of the gap.", "check_against_measurements": "This method missed its check: for six elements, differences between mean shifts were 0.32 V off, where 0.25 was allowed and predicting no change gives 0.44. That supports a large change's direction, and not its size. The other quantities are unchecked. No measured shift was compared for Tb. No measured shift was compared for Zr.", "limits": "There is no silicon channel, gate metal or fixed charge, and the layer was put at the interface by hand. The potentials have no explicit long-range electrostatics. PET-MAD's energies favour large dipoles more than r²SCAN's do, so it probably exaggerates differences between layers. The slab's free faces can set its gap. The melt's height is fixed by an assumed volume for each oxide, which the added thickness mostly repeats.", "note": "This is one small glass. Its step scatters from glass to glass by 0.6 to 1.2 V, depending on the layer, so only the mean of many is a prediction. A state's shares are as our DFT code divides it among the atoms, and another division would give other shares.", "caution": "Some of these results are doubtful; see the notes after them.", "zero_of_the_shifts": "The blank only adds HfO₂ to HfO₂, which should shift nothing, yet its vacuum step lies 0.26 ± 0.05 V from that of the stack with no layer, for an unknown cause. So the zero of these shifts is unsure by about that much, and those from the blank were mostly more negative than the measured ones.", "threshold_shift_of_all_cells_V": {"mean": -0.348, "standard_error": 0.06, "cells": 125, "mean_from_the_stack_with_no_layer": -0.085}, "r2SCAN": {"vacuum_step_hafnia_less_silica_eV": -1.305, "slab_gap_eV": 4.218, "highest_filled_state_shares": {"O": 0.95, "Si": 0.0, "Hf": 0.05, "Tb": 0.0, "Zr": 0.0}, "lowest_empty_state_shares": {"O": 0.49, "Si": 0.02, "Hf": 0.29, "Tb": 0.04, "Zr": 0.16}, "threshold_shift_V": -0.639, "largest_force_left_eV_per_angstrom": 0.41, "dopants": {"Tb": {"effective_coordination_number": 5.42, "oxygen_bond_angstrom": 2.278, "share_of_its_oxygens_on_Si": 0.53, "share_of_its_oxygens_on_Hf": 0.53}, "Zr": {"effective_coordination_number": 5.24, "oxygen_bond_angstrom": 2.082, "share_of_its_oxygens_on_Si": 0.39, "share_of_its_oxygens_on_Hf": 0.5}}, "Si_O_Si_bridges": 42, "oxygens_on_one_Si": 12, "O_O_bonds": 0}, "structure_from_the_learned_potentials": {"cell_angstrom": [10.5, 10.5, 29.0], "elements": "O O O O O Si Si O Si Si Si Si O O O O O O Si O O O Si O Si Si O Si Si O O O O O O Si O O O O Si O O O O Si Si Si O O O Si Si Si O O O O O O O Si O O O Si O O Si Si O O Hf Hf O Hf Hf O Hf O O O O O Hf O O O O Hf O O Hf Hf Hf Hf Hf O Hf O O Hf Hf O O O O O O O O Hf O O Hf O Hf O O O O O Hf O O Hf O O O O O Hf O O O O Hf O Hf O O O Hf O Tb O O Zr Tb Tb O O O Zr O O O O Zr O Zr Tb O O O O", "tags": "1110001010101101001111000100110001011100111010110101001111011100011100002121211222111211111221211111222121112222222222212111111221222111211212221111111111111111111111", "positions_angstrom": [[7.28, 0.803, 9.415], [1.176, 7.912, 9.559], [8.662, 5.897, 13.268], [3.056, 2.138, 5.182], [9.836, 2.84, 7.474], [6.588, 8.017, 8.431], [8.777, 5.424, 11.624], [6.633, 6.939, 7.227], [2.735, 8.285, 9.255], [5.746, 5.693, 6.739], [3.026, 4.741, 11.045], [9.728, 3.36, 5.92], [9.246, 8.278, 12.724], [1.297, 2.077, 12.016], [7.892, 8.933, 8.277], [2.86, 0.841, 10.269], [4.562, 0.267, 6.349], [6.863, 2.815, 7.414], [5.874, 6.285, 10.995], [2.676, 3.435, 10.153], [6.948, 2.159, 11.765], [6.272, 7.31, 9.823], [1.737, 2.535, 6.015], [1.404, 1.349, 7.092], [3.181, 6.99, 6.595], [0.635, 6.39, 9.852], [0.522, 5.616, 8.424], [4.098, 9.515, 7.216], [9.05, 9.812, 12.283], [3.282, 0.158, 12.739], [2.936, 9.624, 8.367], [5.341, 8.984, 8.105], [10.031, 4.957, 6.045], [5.66, 1.509, 19.861], [1.696, 6.51, 6.193], [1.848, 2.065, 10.516], [3.463, 8.774, 10.665], [4.014, 0.834, 17.886], [3.284, 7.019, 8.229], [5.412, 4.876, 8.1], [3.704, 10.335, 11.21], [0.553, 1.819, 9.557], [4.505, 5.409, 10.791], [1.871, 3.975, 6.784], [8.996, 9.872, 10.624], [6.883, 3.196, 5.82], [9.457, 7.207, 13.91], [3.822, 4.376, 13.952], [3.531, 8.483, 6.093], [2.953, 4.273, 12.604], [0.426, 2.668, 5.06], [5.189, 7.2, 13.827], [5.512, 3.273, 8.215], [0.095, 1.511, 8.047], [9.711, 6.392, 10.661], [7.207, 5.371, 11.182], [1.832, 5.792, 10.78], [9.473, 4.014, 11.635], [6.562, 4.777, 5.69], [5.275, 0.303, 11.055], [7.809, 0.065, 13.064], [8.452, 10.232, 9.101], [9.449, 0.382, 7.949], [4.343, 6.039, 6.014], [8.344, 2.953, 5.212], [6.266, 1.477, 10.475], [5.513, 2.691, 9.705], [5.67, 7.222, 12.295], [0.892, 5.282, 6.885], [4.426, 1.811, 5.973], [4.299, 2.592, 7.396], [5.72, 2.302, 5.124], [7.441, 1.726, 23.51], [0.501, 2.734, 19.806], [2.188, 0.583, 23.93], [2.065, 10.482, 18.502], [3.94, 1.733, 23.51], [6.35, 6.473, 19.702], [9.251, 0.1, 18.68], [2.185, 5.836, 23.938], [0.438, 2.986, 21.931], [9.188, 8.276, 23.879], [9.204, 9.358, 20.293], [8.978, 7.953, 15.327], [3.926, 2.588, 19.874], [5.693, 0.582, 23.933], [2.873, 1.312, 15.327], [4.064, 6.144, 18.049], [2.713, 9.144, 17.095], [7.434, 2.605, 19.852], [2.234, 1.517, 19.927], [0.436, 5.511, 22.123], [3.936, 6.986, 23.508], [1.598, 0.869, 13.739], [9.189, 9.644, 22.401], [5.678, 5.136, 18.389], [7.482, 7.954, 19.873], [5.976, 9.374, 20.066], [9.17, 5.061, 18.31], [9.252, 6.864, 19.271], [9.186, 5.834, 23.94], [0.437, 1.729, 23.511], [5.689, 9.647, 22.405], [5.694, 4.012, 16.527], [5.688, 5.838, 23.937], [1.936, 9.429, 20.156], [7.534, 1.117, 18.216], [2.231, 4.043, 20.243], [7.44, 0.261, 22.112], [5.687, 3.024, 23.885], [9.189, 3.021, 23.893], [2.187, 9.65, 22.401], [2.185, 8.277, 23.874], [0.437, 8.237, 21.921], [7.439, 6.983, 23.51], [0.437, 0.264, 22.115], [9.188, 4.393, 22.418], [7.447, 2.984, 21.932], [5.684, 8.279, 23.88], [0.245, 9.131, 18.079], [3.939, 8.238, 21.921], [0.464, 4.03, 18.227], [2.344, 5.29, 18.414], [1.663, 6.594, 19.666], [5.532, 9.168, 16.792], [5.877, 10.452, 18.421], [1.366, 6.084, 16.839], [7.443, 8.233, 21.923], [3.937, 5.51, 22.124], [0.404, 2.494, 14.413], [3.941, 0.264, 22.117], [5.688, 4.398, 22.415], [2.19, 3.024, 23.885], [10.33, 0.149, 12.816], [9.267, 4.106, 20.228], [5.582, 4.008, 20.165], [0.436, 6.985, 23.507], [7.543, 3.909, 18.37], [0.439, 8.014, 19.86], [9.187, 0.578, 23.931], [9.223, 1.562, 20.083], [7.44, 5.51, 22.124], [2.185, 4.397, 22.414], [3.94, 2.986, 21.928], [0.673, 4.547, 15.334], [4.538, 8.571, 14.29], [7.804, 2.743, 14.31], [6.436, 1.557, 13.673], [0.938, 8.102, 16.093], [7.29, 4.714, 15.273], [3.675, 3.508, 18.086], [5.035, 3.281, 14.026], [5.423, 0.988, 15.403], [7.146, 7.993, 16.37], [6.488, 6.867, 14.767], [2.937, 4.017, 15.279], [7.784, 9.066, 18.075], [0.419, 1.191, 18.215], [4.252, 2.598, 16.22], [7.213, 6.263, 17.262], [3.795, 9.921, 15.577], [9.473, 2.284, 12.77], [1.759, 9.582, 14.735], [9.218, 4.803, 16.251], [4.238, 5.922, 14.078], [0.41, 6.639, 14.326]]}, "structure_after_r2SCAN": {"cell_angstrom": [10.5, 10.5, 29.0], "elements": "O O O O O Si Si O Si Si Si Si O O O O O O Si O O O Si O Si Si O Si Si O O O O O O Si O O O O Si O O O O Si Si Si O O O Si Si Si O O O O O O O Si O O O Si O O Si Si O O Hf Hf O Hf Hf O Hf O O O O O Hf O O O O Hf O O Hf Hf Hf Hf Hf O Hf O O Hf Hf O O O O O O O O Hf O O Hf O Hf O O O O O Hf O O Hf O O O O O Hf O O O O Hf O Hf O O O Hf O Tb O O Zr Tb Tb O O O Zr O O O O Zr O Zr Tb O O O O", "tags": "1110001010101101001111000100110001011100111010110101001111011100011100002121211222111211111221211111222121112222222222212111111221222111211212221111111111111111111111", "positions_angstrom": [[7.199, 0.71, 9.261], [1.213, 7.919, 9.593], [8.796, 5.699, 13.098], [3.056, 2.138, 5.182], [9.836, 2.84, 7.474], [6.588, 8.017, 8.431], [8.831, 5.283, 11.452], [6.633, 6.939, 7.227], [2.769, 8.28, 9.254], [5.746, 5.693, 6.739], [3.048, 4.707, 10.988], [9.728, 3.36, 5.92], [9.463, 8.095, 12.561], [1.429, 1.967, 12.033], [7.892, 8.933, 8.277], [2.978, 0.769, 10.345], [4.562, 0.267, 6.349], [6.863, 2.815, 7.414], [5.894, 6.158, 10.872], [2.708, 3.365, 10.156], [7.278, 1.977, 11.595], [6.313, 7.257, 9.788], [1.737, 2.535, 6.015], [1.404, 1.349, 7.092], [3.181, 6.99, 6.595], [0.666, 6.39, 9.832], [0.522, 5.616, 8.424], [4.098, 9.515, 7.216], [9.119, 9.62, 12.191], [3.439, -0.118, 12.827], [2.936, 9.624, 8.367], [5.341, 8.984, 8.105], [10.031, 4.957, 6.045], [5.992, 1.018, 19.675], [1.696, 6.51, 6.193], [1.927, 1.976, 10.516], [3.585, 8.728, 10.623], [4.286, 0.492, 17.802], [3.284, 7.019, 8.229], [5.412, 4.876, 8.1], [3.824, 10.244, 11.262], [0.62, 1.733, 9.562], [4.54, 5.273, 10.643], [1.871, 3.975, 6.784], [9.007, 9.843, 10.554], [6.883, 3.196, 5.82], [9.666, 6.981, 13.708], [4.037, 3.966, 13.75], [3.531, 8.483, 6.093], [2.981, 4.397, 12.594], [0.426, 2.668, 5.06], [5.334, 6.8, 13.692], [5.512, 3.273, 8.215], [0.095, 1.511, 8.047], [9.718, 6.346, 10.568], [7.235, 5.255, 11.073], [1.864, 5.759, 10.726], [9.556, 3.89, 11.381], [6.562, 4.777, 5.69], [5.379, 0.348, 11.194], [7.806, -0.316, 12.979], [8.451, 10.215, 9.06], [9.449, 0.382, 7.949], [4.343, 6.039, 6.014], [8.344, 2.953, 5.212], [6.355, 1.446, 10.402], [5.549, 2.672, 9.711], [5.565, 7.094, 12.136], [0.892, 5.282, 6.885], [4.426, 1.811, 5.973], [4.299, 2.592, 7.396], [5.72, 2.302, 5.124], [7.73, 1.188, 23.218], [0.783, 2.271, 19.52], [2.477, 0.045, 23.638], [2.326, 10.067, 18.256], [4.23, 1.195, 23.218], [6.706, 5.941, 19.389], [9.51, -0.327, 18.427], [2.474, 5.299, 23.646], [0.727, 2.448, 21.639], [9.477, 7.738, 23.587], [9.486, 8.876, 20.01], [9.258, 7.662, 15.162], [4.222, 2.06, 19.582], [5.982, 0.045, 23.641], [2.897, 0.965, 15.327], [4.304, 5.737, 17.841], [2.978, 8.81, 16.792], [7.714, 2.187, 19.539], [2.487, 1.041, 19.706], [0.725, 4.974, 21.831], [4.225, 6.449, 23.216], [1.604, 0.658, 13.719], [9.478, 9.106, 22.109], [5.903, 4.675, 18.078], [7.75, 7.476, 19.597], [6.224, 8.858, 19.793], [9.486, 4.612, 18.015], [9.52, 6.433, 18.9], [9.475, 5.297, 23.648], [0.727, 1.191, 23.219], [5.979, 9.11, 22.113], [5.907, 3.519, 16.187], [5.977, 5.301, 23.645], [2.233, 8.926, 19.854], [7.798, 0.704, 17.939], [2.505, 3.548, 19.954], [7.73, -0.277, 21.82], [5.977, 2.487, 23.593], [9.478, 2.483, 23.601], [2.476, 9.112, 22.109], [2.474, 7.74, 23.581], [0.726, 7.7, 21.628], [7.728, 6.446, 23.218], [0.726, -0.273, 21.823], [9.477, 3.856, 22.126], [7.737, 2.446, 21.64], [5.974, 7.741, 23.587], [0.515, 8.724, 17.825], [4.228, 7.701, 21.629], [0.743, 3.569, 17.917], [2.6, 4.85, 18.167], [1.884, 6.084, 19.455], [5.766, 8.885, 16.471], [6.144, 10.028, 18.206], [1.597, 5.704, 16.626], [7.732, 7.695, 21.631], [4.226, 4.973, 21.832], [0.42, 2.223, 14.35], [4.231, -0.273, 21.825], [5.977, 3.861, 22.123], [2.479, 2.486, 23.593], [10.357, 0.024, 12.697], [9.547, 3.624, 19.933], [5.867, 3.508, 19.858], [0.726, 6.448, 23.215], [7.824, 3.515, 18.043], [0.715, 7.556, 19.57], [9.476, 0.04, 23.639], [9.49, 1.098, 19.827], [7.729, 4.973, 21.832], [2.474, 3.859, 22.122], [4.229, 2.448, 21.636], [0.904, 4.299, 15.039], [4.214, 7.765, 14.282], [7.835, 2.48, 14.092], [6.498, 1.231, 13.439], [1.156, 7.732, 15.871], [7.434, 4.516, 14.99], [3.963, 3.111, 17.853], [4.899, 2.622, 13.564], [5.489, 0.571, 15.122], [7.37, 7.709, 16.131], [6.779, 6.901, 14.398], [3.183, 3.724, 15.113], [8.016, 8.678, 17.852], [0.683, 0.764, 17.96], [4.4, 2.176, 16.027], [7.213, 5.902, 16.845], [3.918, 9.543, 15.205], [9.532, 2.152, 12.576], [1.744, 9.327, 14.534], [9.429, 4.572, 15.972], [5.116, 5.178, 13.914], [0.62, 6.359, 14.034]]}, "notes_on_the_results": {"known_limit": "Where our DFT code holds a lanthanide's 4f shell in the core, it uses pslibrary's PAW files with an added f projector. That projector was set by agreement with VASP, so a repeat in VASP isn't wholly independent. "}, "run_times": ["melt and quench of 2 cells with the learned potential PET-MAD, 64 runs (166 atoms): 2,493 to 5,575 s each on 4 vCPUs (AMD EPYC, Intel Xeon).", "r²SCAN relaxation in our DFT code, 127 runs (166 atoms): 112 to 939 s each on 16 vCPUs (AMD EPYC, Intel Xeon).", "HSE06 single point in our DFT code, 4 runs (166 atoms): 434 to 899 s each on 16 vCPUs (AMD EPYC, Intel Xeon)."]}